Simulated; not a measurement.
{"material": "ZrO2 with La on 6.25% of the cation sites and Mo on 3.12% of the cation sites, stress-free", "series": ["Fluorite oxides with 2 La on cation sites and 1 Mo on cation sites, in a cell of 32 formula units, stress-free: the host changes", "ZrO2 with 2 X on cation sites and 1 Mo on cation sites, in a cell of 32 formula units, stress-free: the element X changes", "ZrO2 with 2n La on cation sites and n Mo on cation sites, in a cell of 32 formula units, stress-free: the number n changes"], "method": "Plane-wave PAW DFT in our DFT code, with static nuclei, in a neutral periodic cell of 32 formula units, Zr29La2MoO64. Structures were searched with the learned potential PET-MAD, which also proposed the steps, and relaxed on r²SCAN+rVV10's forces at the k-point (¼, ¼, ¼). Values in r²SCAN, PBEsol and LDA are each relaxed again in that functional, on its own lattice, and HSE06's are single points on the r²SCAN+rVV10 structures. Energies, gaps and charges are taken on four k-points that include Γ, after a search for lower electronic states, which also tries spin in the main method, and in the others if the gap is narrow. A gap is between the last filled and the first empty level there, a defect's included. The smooth cutoff is centred at 570 eV, or 510 eV in HSE06. The cell's edges are free and its angles held, but for the monoclinic phase's own. The polar phase's long axis is a, its polar and spacer layers alternate along b, and its polar axis is c. Space groups are those of the pure oxides. Each phase was tested for a plateau by relaxing its atoms further, towards 0.001 eV/Å, and then its cell if they moved, and any fall of over 0.5 meV per formula unit was kept. The cations are in one fixed quasi-random arrangement. Coordinations are Hoppe's effective ones, with their weighted bond lengths. The search for the tetragonal phase leans against forms in which Hf and Zr lose their eighth bond, and of two searches for a sevenfold phase, one that keeps it whole is preferred to one that half collapses. Two cells' levels are lined up by the mean electrostatic potential at their O atoms. There is no vibrational, surface or interface energy.", "known_errors": ["The checks against measurements give mean differences, for r²SCAN+rVV10 unless another method is named. Our marks were set beforehand. A value's is in brackets, and changes between compositions or stresses have to be within 50% of their size, with 80% going the right way.", "The polar phase's lattice constants, against measured ones of HfO2 with Ce, Y or Zr and of ZrO2: 0.6% off on 16 values (mark 1%). This met our marks.", "The HSE06 gap, against a film of Hf0.5Zr0.5O2: 6% too high on 1 value (mark 10%). This met our marks.", "The tetragonal phase's energy over the monoclinic's at 0 K, against the heats of that change in hot HfO2 and ZrO2: 28% too high on 2 values (mark 30%); the change is 98% off. This missed our marks.", "Whether the dopants with which one lab found a high remanent polarisation (Y, La, Sr, Ba, Nd, Sm and Er) favour polar over monoclinic HfO2, at 6.25%, more than those with a low one (Al, Ga, In, Mg, Co and Ni): 42 of 42 pairs go the right way. This met our marks. The order within either group wasn't tested.", "Which way HfO2's phases move with more Y, Sr, Ba, Mg or Ce, against experiment: 5 of 6 go the right way. This met our marks. The wrong one is Mg's.", "Other dopants weren't checked, nor the effects of vacancies or strain.", "VASP's r²SCAN+rVV10 differs by 6% on 23 energies (of 36 meV per formula unit on average).", "In undoped crystals, on 33 energies (of 47 meV per formula unit on average), the differences from the RPA are 6% for r²SCAN+rVV10, 33% for r²SCAN, 13% for PBEsol, 35% for LDA and 50% for HSE06.", "A doped cell's stress-free phases are searched twice, the second time harder. So a lower form may remain.", "Another quasi-random arrangement of the dopants changed 84 energies between phases by 24% on average, and 28 meV per formula unit at most."], "energy_over_the_polar_phase_meV_per_formula_unit": {"monoclinic (P2₁/c)": {"r²SCAN+rVV10": -13.7, "r²SCAN": -28.4, "PBEsol": -31.6, "LDA": -18.6, "HSE06": -38.0, "methods_agree_on_the_sign": "yes"}, "antipolar orthorhombic (Pbca)": {"r²SCAN+rVV10": -13.5, "r²SCAN": -7.0, "PBEsol": -10.5, "LDA": -14.1, "HSE06": -3.9, "methods_agree_on_the_sign": "yes"}, "tetragonal (P4₂/nmc)": {"r²SCAN+rVV10": -7.6, "r²SCAN": -2.7, "PBEsol": -13.6, "LDA": -27.0, "HSE06": -4.5, "methods_agree_on_the_sign": "yes"}}, "lowest_of_these": {"r²SCAN+rVV10": "monoclinic or antipolar (within 2 meV)", "r²SCAN": "monoclinic", "PBEsol": "monoclinic", "LDA": "tetragonal", "HSE06": "monoclinic"}, "r²SCAN+rVV10_over_the_polar_phase_in_two_other_quasi_random_arrangements_searched_once_meV_per_formula_unit": [{"monoclinic": -20.9, "antipolar": -13.6, "tetragonal": -19.9}, {"monoclinic": -23.2, "antipolar": -7.1, "tetragonal": -6.7}], "changes": {"from": "ZrO2, stress-free", "the monoclinic (P2₁/c) phase's energy over the polar phase's, in meV per formula unit": {"r²SCAN+rVV10": 20.5, "r²SCAN": 22.0, "PBEsol": 21.1, "LDA": 20.9, "HSE06": 24.7, "methods_agree_on_the_sign": "yes"}, "the antipolar orthorhombic (Pbca) phase's energy over the polar phase's, in meV per formula unit": {"r²SCAN+rVV10": 0.3, "r²SCAN": 3.0, "PBEsol": 0.7, "LDA": -0.9, "HSE06": 3.5, "methods_agree_on_the_sign": "too close to tell"}, "the tetragonal (P4₂/nmc) phase's energy over the polar phase's, in meV per formula unit": {"r²SCAN+rVV10": -34.4, "r²SCAN": -33.1, "PBEsol": -39.6, "LDA": -37.1, "HSE06": -36.2, "methods_agree_on_the_sign": "yes"}, "the polar phase's gap, in eV": {"r²SCAN+rVV10": -2.14, "r²SCAN": -2.06, "PBEsol": -1.89, "LDA": -1.96, "HSE06": -2.27, "methods_agree_on_the_sign": "yes"}, "the polar phase's last filled and first empty levels, in eV": {"HSE06": [0.07, -2.2]}}, "phases": {"polar orthorhombic (Pca2₁)": {"search": "PET-MAD relaxed 51 starts, of which 51 kept this phase, and r²SCAN+rVV10 refined 2.", "r²SCAN+rVV10": {"a_b_c_A": [5.305, 5.103, 5.12], "volume_per_cation_site_A3": 34.65, "by_element": {"La": {"coordination": 6.8, "bond_A": 2.378, "bader_charge_e": 2.15}, "Zr": {"coordination": 6.6, "bond_A": 2.146, "bader_charge_e": 2.69}, "Mo": {"coordination": 5.4, "bond_A": 1.927, "bader_charge_e": 2.84}, "O": {"coordination": 3.2, "bond_A": 2.139, "bader_charge_e": -1.33}}, "mean_anion_shifts_from_fluorite_A": {"tetragonal_along_a": 0.358, "polar_along_c": 0.273, "antipolar_along_c": 0.265}, "rms_shift_from_the_pure_phase_A": 0.12}, "r²SCAN": {"a_b_c_A": [5.341, 5.117, 5.138]}, "PBEsol": {"a_b_c_A": [5.287, 5.091, 5.108]}, "LDA": {"a_b_c_A": [5.238, 5.056, 5.067]}, "gap_eV": {"r²SCAN+rVV10": 2.26, "r²SCAN": 2.34, "PBEsol": 1.98, "LDA": 1.94, "HSE06": 3.25}}, "monoclinic (P2₁/c)": {"search": "PET-MAD relaxed 51 starts, of which 51 kept this phase, and r²SCAN+rVV10 refined 2.", "r²SCAN+rVV10": {"a_b_c_A": [5.307, 5.16, 5.265], "angles_deg": [90.0, 90.0, 98.7], "volume_per_cation_site_A3": 35.63, "by_element": {"La": {"coordination": 6.7, "bond_A": 2.359, "bader_charge_e": 2.14}, "Zr": {"coordination": 6.7, "bond_A": 2.145, "bader_charge_e": 2.68}, "Mo": {"coordination": 5.5, "bond_A": 1.934, "bader_charge_e": 2.84}, "O": {"coordination": 3.3, "bond_A": 2.139, "bader_charge_e": -1.33}}}, "r²SCAN": {"a_b_c_A": [5.413, 5.197, 5.22], "angles_deg": [90.0, 90.0, 98.7]}, "PBEsol": {"a_b_c_A": [5.323, 5.162, 5.24], "angles_deg": [90.0, 90.0, 99.3]}, "LDA": {"a_b_c_A": [5.254, 5.117, 5.213], "angles_deg": [90.0, 90.0, 99.1]}, "gap_eV": {"r²SCAN+rVV10": 2.25, "r²SCAN": 2.45, "PBEsol": 1.94, "LDA": 1.93, "HSE06": 3.23}, "last_filled_and_first_empty_levels'_shifts_from_the_polar_phase_eV": {"HSE06": [-0.02, -0.04]}}, "antipolar orthorhombic (Pbca)": {"search": "PET-MAD relaxed 51 starts, of which 51 kept this phase, and r²SCAN+rVV10 refined 2.", "r²SCAN+rVV10": {"a_b_c_A": [5.282, 5.071, 5.118], "volume_per_cation_site_A3": 34.27, "by_element": {"La": {"coordination": 6.9, "bond_A": 2.384, "bader_charge_e": 2.15}, "Zr": {"coordination": 6.7, "bond_A": 2.15, "bader_charge_e": 2.69}, "Mo": {"coordination": 6.3, "bond_A": 1.971, "bader_charge_e": 2.85}, "O": {"coordination": 3.3, "bond_A": 2.144, "bader_charge_e": -1.33}}}, "r²SCAN": {"a_b_c_A": [5.292, 5.085, 5.134]}, "PBEsol": {"a_b_c_A": [5.268, 5.061, 5.106]}, "LDA": {"a_b_c_A": [5.229, 5.025, 5.063]}, "gap_eV": {"r²SCAN+rVV10": 2.24, "r²SCAN": 2.26, "PBEsol": 1.96, "LDA": 1.95, "HSE06": 3.24}, "last_filled_and_first_empty_levels'_shifts_from_the_polar_phase_eV": {"HSE06": [-0.06, -0.07]}}, "tetragonal (P4₂/nmc)": {"search": "PET-MAD relaxed 51 starts, of which 51 kept this phase, and r²SCAN+rVV10 refined 2.", "r²SCAN+rVV10": {"a_b_c_A": [5.21, 5.148, 5.116], "volume_per_cation_site_A3": 34.31, "by_element": {"La": {"coordination": 7.9, "bond_A": 2.415, "bader_charge_e": 2.16}, "Zr": {"coordination": 6.7, "bond_A": 2.155, "bader_charge_e": 2.69}, "Mo": {"coordination": 4.1, "bond_A": 1.805, "bader_charge_e": 2.81}, "O": {"coordination": 3.2, "bond_A": 2.144, "bader_charge_e": -1.33}}, "rms_shift_from_the_pure_phase_A": 0.19, "share_of_Hf_and_Zr_with_eight_bonds_of_those_that_vacancies_allow": 0.93}, "r²SCAN": {"a_b_c_A": [5.244, 5.154, 5.129]}, "PBEsol": {"a_b_c_A": [5.111, 5.203, 5.111]}, "LDA": {"a_b_c_A": [5.074, 5.14, 5.074]}, "gap_eV": {"r²SCAN+rVV10": 2.79, "r²SCAN": 2.8, "PBEsol": 2.45, "LDA": 2.42, "HSE06": 3.8}, "last_filled_and_first_empty_levels'_shifts_from_the_polar_phase_eV": {"HSE06": [-0.17, 0.39]}}, "non-polar orthorhombic (Pbcn)": {"search": "PET-MAD relaxed 27 starts, of which 0 kept this phase, and r²SCAN+rVV10 refined 2.", "not_found": "In r²SCAN+rVV10 it relaxed to a structure nearer to the tetragonal phase. It ended 0.19 Å rms from the pure tetragonal phase, with 0 atoms over 0.7 Å from its sites, and 12% of the way to the polar phase. That end lies at -7.6 meV per formula unit from the polar phase."}}, "r²SCAN+rVV10_structure_of_the_polar_phase": {"cell_A": [[10.609, 0.0, 0.0], [0.0, 10.205, 0.0], [0.0, 0.0, 10.241]], "fractional_positions": {"La": "0.0069 0.0023 0.0018; 0.5050 0.4995 0.5017", "Zr": "0.0158 0.0090 0.5010; 0.9859 0.2464 0.2539; 0.9863 0.2440 0.7481; 0.0146 0.5079 0.9992; 0.0132 0.5106 0.5003; 0.9812 0.7433 0.2565; 0.9826 0.7397 0.7462; 0.2367 0.0103 0.2500; 0.2352 0.0091 0.7478; 0.2623 0.2401 0.9917; 0.2671 0.2342 0.4977; 0.2347 0.5109 0.7508; 0.2733 0.7432 0.9990; 0.2607 0.7479 0.5042; 0.5173 0.0090 0.0001; 0.5155 0.0033 0.5000; 0.4939 0.2358 0.2500; 0.4849 0.2388 0.7529; 0.5163 0.5080 0.9986; 0.4883 0.7453 0.2477; 0.4864 0.7439 0.7502; 0.7377 0.0105 0.2508; 0.7347 0.0093 0.7491; 0.7656 0.2470 0.0025; 0.7691 0.2406 0.5023; 0.7352 0.5111 0.2486; 0.7354 0.5084 0.7512; 0.7650 0.7385 0.9959; 0.7617 0.7414 0.5001", "Mo": "0.2314 0.5106 0.2499", "O": "0.1413 0.1580 0.1338; 0.1185 0.1453 0.3772; 0.1341 0.1420 0.6236; 0.1269 0.1552 0.8680; 0.0703 0.4227 0.1908; 0.1907 0.4163 0.4106; 0.0733 0.4077 0.6727; 0.1834 0.4114 0.9299; 0.1505 0.6351 0.1343; 0.1101 0.6434 0.3769; 0.1322 0.6432 0.6258; 0.1153 0.6428 0.8789; 0.0791 0.9006 0.1984; 0.1848 0.9134 0.4354; 0.0675 0.9077 0.6791; 0.1954 0.9017 0.9191; 0.3854 0.1209 0.1241; 0.3681 0.0896 0.3758; 0.3842 0.1110 0.6230; 0.3676 0.1038 0.8746; 0.3090 0.3729 0.1803; 0.4236 0.3169 0.4138; 0.3240 0.3507 0.6658; 0.4292 0.3410 0.9306; 0.3892 0.6081 0.1272; 0.3417 0.6124 0.3599; 0.3726 0.6196 0.6341; 0.3683 0.6065 0.8777; 0.3256 0.8495 0.1721; 0.4358 0.8305 0.4314; 0.3225 0.8504 0.6743; 0.4404 0.8390 0.9297; 0.6374 0.1421 0.1246; 0.6165 0.1387 0.3742; 0.6356 0.1439 0.6243; 0.6118 0.1438 0.8772; 0.5652 0.4061 0.1787; 0.6931 0.3973 0.4161; 0.5750 0.4030 0.7014; 0.6855 0.4127 0.9367; 0.6355 0.6420 0.1233; 0.6225 0.6523 0.3685; 0.6381 0.6488 0.6322; 0.6170 0.6441 0.8762; 0.5707 0.9106 0.1790; 0.6835 0.9106 0.4298; 0.5669 0.9116 0.6797; 0.6852 0.9116 0.9289; 0.8766 0.1220 0.1380; 0.8690 0.1080 0.3791; 0.8879 0.1069 0.6268; 0.8547 0.1222 0.8685; 0.8277 0.3550 0.1736; 0.9417 0.3400 0.4317; 0.8229 0.3453 0.6746; 0.9393 0.3406 0.9304; 0.8897 0.6149 0.1239; 0.8643 0.6056 0.3757; 0.8840 0.6070 0.6229; 0.8667 0.5944 0.8751; 0.8244 0.8511 0.1694; 0.9303 0.8415 0.4293; 0.8174 0.8444 0.6752; 0.9238 0.8219 0.9151"}}, "run_times": ["one phase's search with PET-MAD, and its r²SCAN+rVV10 relaxations in our DFT code, 20 runs (96 atoms): 158 to 512 s each on 8 vCPUs (AMD EPYC 9755, Intel Xeon).", "tighter r²SCAN+rVV10 relaxations of the phases in our DFT code, 12 runs (96 atoms): 46 to 110 s each on 8 vCPUs (AMD EPYC 9755).", "r²SCAN+rVV10 single points in our DFT code, with a search for lower electronic states and Bader charges (96 atoms): 1,637 s on 8 vCPUs (AMD EPYC 9755).", "the phases, bands and saddle relaxed again in r²SCAN, in our DFT code, with steps from PET-MAD (96 atoms): 2,853 s on 8 vCPUs (AMD EPYC 9755).", "tighter r²SCAN relaxations of the phases in our DFT code (96 atoms): 210 s on 8 vCPUs (AMD EPYC 9755).", "r²SCAN single points in our DFT code, with a search for lower electronic states (96 atoms): 667 s on 8 vCPUs (AMD EPYC 9755).", "the phases, bands and saddle relaxed again in PBEsol, in our DFT code, with steps from PET-MAD (96 atoms): 1,560 s on 8 vCPUs (AMD EPYC 9755).", "tighter PBEsol relaxations of the phases in our DFT code (96 atoms): 155 s on 8 vCPUs (AMD EPYC 9755).", "PBEsol single points in our DFT code, with a search for lower electronic states (96 atoms): 161 s on 8 vCPUs (AMD EPYC 9755).", "the phases, bands and saddle relaxed again in LDA, in our DFT code, with steps from PET-MAD (96 atoms): 1,982 s on 8 vCPUs (AMD EPYC 9755).", "tighter LDA relaxations of the phases in our DFT code (96 atoms): 131 s on 8 vCPUs (AMD EPYC 9755).", "LDA single points in our DFT code, with a search for lower electronic states (96 atoms): 134 s on 8 vCPUs (AMD EPYC 9755).", "HSE06 single points in our DFT code, with a search for lower electronic states (96 atoms): 61 s on one H100.", "r²SCAN+rVV10 single points in our DFT code, with a search for lower electronic states, 2 runs (96 atoms): 184 to 197 s each on 8 vCPUs (AMD EPYC 9755)."]}